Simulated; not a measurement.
{"title": "On Fe(110) with an adatom, one Fe atom takes 2 Cl and then 1 PMe₃", "sort": "ligands on a metal's adatom", "process": "A model of a step in thermal atomic layer etching. Materials and reagents are varied systematically, so this pair needn't be a known or workable etch.", "surface": "Fe(110) with an adatom. The reacting atom is the added Fe. It starts with 4 Fe as neighbours.", "notation": "Each energy is that of its equation's right side less the left, so it's negative where energy is released. What isn't in square brackets is a gas. PMe₃ is trimethylphosphine.", "series": [{"series": "On metals with an adatom, a metal atom takes 2 Cl and then 1 PMe₃", "what_changes": "the surface", "here": "Fe(110) with an adatom"}, {"series": "On Fe(110) with an adatom, one Fe atom takes 2 Cl and then 1 of a neutral base", "what_changes": "the ligand", "here": "PMe₃"}, {"series": "On Fe(110) with an adatom, one Fe atom takes 2 Cl and then one PMe₃ after another", "what_changes": "their number", "here": 1}], "method": {"slab": "The slab was cut from the crystal at r²SCAN+rVV10's lattice, with 3 atomic layers, of which the lowest is held at the bulk's places. One further atom sits where the crystal would go on. For this record DFT relaxed all but the 25 held atoms of the slab's 76 (Fe₇₆), in a periodic cell of 14.27 by 12.36 Å at 55° (1.44 nm²) that is 25 Å high.", "dft": "Plane-wave PAW DFT in our DFT code, with a cutoff of 570 eV (around which the plane waves fade out), a 3×3 mesh of k-points centred on Γ, Gaussian smearing of 0.1 eV and a dipole correction. Each gas is one molecule in a box, at the same cutoff. Structures were converged on r²SCAN+rVV10's own forces, to 0.03 eV/Å unless a doubt says otherwise, by our optimiser, in which a learned potential only chooses the next point. Each energy is then a single point with a search for lower electronic states, magnetic ones included. That search keeps the metal's magnetic order.", "search": "Each changed surface was searched with the potential PET-MAD-S 1.6, learned from r²SCAN without spin, with D3(BJ) added, in 144 to 192 relaxations from random starts, short hot dynamics and ligands placed anew. The lowest forms were then annealed and ranked again by a second learned potential, for further starts. Only forms in which every ligand is whole and bonded to the reacting atom, and no other metal atom has moved by over 1.6 Å, were counted. Each ligand also had to be no more than 0.3 Å further from the adatom than from the terrace. Molecules' shapes and spins were searched with the learned potential OrbMol-v2. DFT relaxed the lowest one or few of each, and its own lowest is given. A lower form may exist.", "crystal": "The bulk crystal is Fe in the space group Im-3m, relaxed in r²SCAN+rVV10, with a 23×23×23 mesh of k-points."}, "known_errors": ["This sort of step hasn't been checked against measurements on surfaces.", "A search with twice the effort and another seed led DFT to a form of one of the changed surfaces over 0.1 eV lower in 11 of 46 repeated cases (by up to 1.33 eV). Those repeats were made without any deeper search. On halides, slabs with 1.5 to 2.1 times the atoms changed 12 cases' energies by 0.076 eV on average (2.1% of their mean size), and by at most 0.22. VASP, on the same structures and where it found the same total moments, changed 26 cases' energies by 0.035 eV on average (1.3% of their mean size), and by at most 0.18. A finer k-mesh changed 24 cases' energies by 0.007 eV on average (0.2% of their mean size), and by at most 0.08.", "Molecules and crystals passed our check of the changes between like cases, against measured or tabulated enthalpies, which include the vibrations that these energies lack. r²SCAN+rVV10's mean errors, with their shares of the enthalpies' mean size, were 0.17 eV (5%) for 19 sublimations of halides, 0.10 eV (9%) for 13 gaseous dimers and adducts, 0.31 eV (33%) for 9 gas reactions that each exchange two to four F for Cl (half of it from InF₃ alone) and 0.33 eV (35%) for 4 reactions that form gaseous acetylacetonates. In the first two groups its values mostly lie above the enthalpies. On r²SCAN+rVV10's structures the four shares were 4, 8, 50 and 52% in HSE06-D3(BJ); 11, 10, 39 and 46% in rev-vdW-DF2; 43, 42, 41 and 53% in RPBE; 4, 5, 35 and 24% in ωB97M-V.", "Energies are electronic ones, extrapolated to no smearing, with no zero-point, thermal or entropy terms and no spin–orbit coupling. They hold for this slab and coverage, and the slab's size wasn't varied for this case.", "These are differences between minima. No barrier was calculated, nor any decomposition of the ligands, and each gas is the one written molecule, though some would condense or form larger ones."], "doubts": ["Some of these results are doubtful; see the notes after them."], "values": [{"quantity": "energy to take up the last ligand", "definition": "[the surface with 2 Cl on its Fe atom] + PMe₃ → [the surface with 2 Cl and 1 PMe₃ on its Fe atom]", "eV": {"r²SCAN+rVV10": -1.8, "rev-vdW-DF2": -1.7, "RPBE": -0.88}}, {"quantity": "energy for the atom to leave with its ligands", "definition": "[the surface with 2 Cl and 1 PMe₃ on its Fe atom] → [the surface without its Fe atom] + FeCl₂(PMe₃)", "eV": {"r²SCAN+rVV10": 4.12, "rev-vdW-DF2": 3.89, "RPBE": 2.0}, "agreement": "The 2 methods with dispersion agree on the sign, and span 0.23 eV, or 6% of r²SCAN+rVV10's value. RPBE, without dispersion, has the same sign as r²SCAN+rVV10."}, {"quantity": "energy of the whole removal from this site", "definition": "[the starting surface] + 2 HCl + PMe₃ → [the surface without its Fe atom] + FeCl₂(PMe₃) + H₂", "eV": {"r²SCAN+rVV10": -1.51, "rev-vdW-DF2": -1.19, "RPBE": -1.31}, "agreement": "The 2 methods with dispersion agree on the sign, and span 0.32 eV, or 21% of r²SCAN+rVV10's value. RPBE, without dispersion, has the same sign as r²SCAN+rVV10."}, {"quantity": "energy of the whole removal from the bulk crystal", "definition": "[one Fe atom's share of the bulk crystal] + 2 HCl + PMe₃ → FeCl₂(PMe₃) + H₂", "eV": {"r²SCAN+rVV10": -0.92, "rev-vdW-DF2": -0.35, "RPBE": -0.62}, "agreement": "The 2 methods with dispersion agree on the sign, and span 0.57 eV, or 62% of r²SCAN+rVV10's value. RPBE, without dispersion, has the same sign as r²SCAN+rVV10."}], "notes": ["In the search for the surface with 2 Cl on its Fe atom, the learned potential met a form 0.27 eV below its own lowest, in which a ligand was no longer bonded to the reacting atom, and which DFT didn't calculate. That form was passed over, so the state may be metastable.", "In the search for the surface with 2 Cl and 1 PMe₃ on its Fe atom, the learned potential met a form 0.87 eV below its own lowest, in which a ligand was no longer bonded to the reacting atom, and which DFT didn't calculate. That form was passed over, so the state may be metastable."], "states": {"about": "All of these are r²SCAN+rVV10's, unless a key names another method. An atom's number is its place in the cell, and a bonded neighbour is any atom within about 1.3 times the sum of the covalent radii. Atoms' moments are Hirshfeld's. Where a molecule has no bound empty level, its LUMO is a state of its box. A d band's centre is taken from 10 eV below the Fermi level to 5 eV above. The dipole is the whole cell's, and is positive where its positive end is on top. Numbers differ from state to state. Positions are those of the reacting atom, its ligands and their bonded neighbours, or of the atoms around a vacancy, with the vacuum along +z.", "each": [{"state": "the starting surface", "formula": "Fe₇₆", "bonded_neighbours_Å": {"Fe76": "Fe63 2.33, Fe64 2.33, Fe59 2.61, Fe68 2.61"}, "bonds_that_tie_it_to_the_surface_Å": {"Fe76": [2.33, 2.33, 2.61, 2.61]}, "bader_charges_e": {"Fe76": 0.1}, "moments_muB": {"cell": 213.09, "Fe76": 3.38}, "work_function_eV": 4.7, "d_band_centres_from_the_fermi_level_eV": {"Fe76": -1.51}, "cell's_moment_by_method_muB": {"r²SCAN+rVV10": 213.1, "rev-vdW-DF2": 197.6, "RPBE": 199.4}, "dipole_e_Å": 0.22, "positions_Å": "Fe59 9.99 2.06 10.01; Fe63 8.53 4.04 9.91; Fe64 11.45 4.04 9.91; Fe68 9.99 6.02 10.01; Fe76 9.99 4.03 11.72"}, {"state": "the surface with 2 Cl on its Fe atom", "formula": "Fe₇₆Cl₂", "other_starts_relaxed_by_dft_lie_higher_by_eV": [0.0, 0.09, 0.12, 0.13], "bonded_neighbours_Å": {"Fe76": "Fe64 2.29, Fe59 2.53, Fe63 2.54, Fe68 2.83, Cl77 2.32, Cl78 2.32"}, "bonds_that_tie_it_to_the_surface_Å": {"Fe76": [2.29, 2.53, 2.54, 2.83]}, "ligands'_bonds_to_metal_atoms_Å": ["Cl: Cl77–Fe63 2.59, Cl77–Fe67 2.71, Cl77–Fe68 2.47, Cl77–Fe76 2.32", "Cl: Cl78–Fe55 2.69, Cl78–Fe59 2.51, Cl78–Fe60 2.58, Cl78–Fe76 2.32"], "rise_from_its_starting_place_Å": 0.05, "bader_charges_e": {"Fe76": 0.55, "Cl77": -0.65, "Cl78": -0.65, "sum over the ligands": -1.3}, "moments_muB": {"cell": 212.92, "Fe76": 3.05, "Cl77": 0.15, "Cl78": 0.13}, "work_function_eV": 4.68, "d_band_centres_from_the_fermi_level_eV": {"Fe76": -1.51}, "dipole_e_Å": 0.24}, {"state": "the surface with 2 Cl and 1 PMe₃ on its Fe atom", "formula": "Fe₇₆PC₃H₉Cl₂", "bonded_neighbours_Å": {"Fe76": "P78 2.34, Fe63 2.35, Fe64 2.44, Fe59 2.48, Cl91 2.46"}, "bonds_that_tie_it_to_the_surface_Å": {"Fe76": [2.35, 2.44, 2.48]}, "ligands'_bonds_to_metal_atoms_Å": ["Cl: Cl77–Fe58 2.65, Cl77–Fe62 2.41, Cl77–Fe63 2.40, Cl77–Fe76 2.74", "PMe₃: P78–Fe76 2.34", "Cl: Cl91–Fe64 2.58, Cl91–Fe68 2.47, Cl91–Fe69 2.49, Cl91–Fe76 2.46"], "rise_from_its_starting_place_Å": 0.11, "bader_charges_e": {"Fe76": 0.48, "Cl77": -0.67, "P78": 1.68, "Cl91": -0.67, "sum over the ligands": -1.21}, "moments_muB": {"cell": 212.51, "Fe76": 3.0, "Cl77": 0.15, "P78": 0.0, "Cl91": 0.15}, "work_function_eV": 3.8, "d_band_centres_from_the_fermi_level_eV": {"Fe76": -1.28}, "cell's_moment_by_method_muB": {"r²SCAN+rVV10": 212.5, "rev-vdW-DF2": 197.0, "RPBE": 198.5}, "dipole_e_Å": 0.94, "positions_Å": "Fe58 7.14 2.00 10.07; Fe59 10.04 2.01 9.98; Fe62 5.64 4.04 10.04; Fe63 8.57 4.05 9.94; Fe64 11.44 4.02 9.96; Fe68 9.95 6.06 10.05; Fe69 12.93 6.05 10.07; Fe76 9.91 3.66 11.83; Cl77 7.18 3.93 11.89; P78 10.01 2.16 13.62; C79 9.81 3.01 15.23; C80 11.59 1.29 13.80; C81 8.77 0.83 13.72; H82 10.57 3.79 15.33; H83 9.92 2.30 16.06; H84 8.83 3.48 15.28; H85 11.62 0.71 14.73; H86 12.41 2.02 13.80; H87 11.74 0.63 12.95; H88 8.91 0.15 12.88; H89 8.87 0.28 14.66; H90 7.77 1.25 13.65; Cl91 11.41 5.61 11.99"}, {"state": "PMe₃", "formula": "PC₃H₉", "bader_charges_e": {"P1": 1.6}}, {"state": "the surface without its Fe atom", "formula": "Fe₇₅", "other_starts_relaxed_by_dft_lie_higher_by_eV": [0.0, 0.0, 0.0], "moments_muB": {"cell": 209.74}, "work_function_eV": 4.97, "dipole_e_Å": 0.0}, {"state": "FeCl₂(PMe₃)", "formula": "FePC₃H₉Cl₂", "other_starts_relaxed_by_dft_lie_higher_by_eV": [0.0], "bonded_neighbours_Å": {"Fe1": "Cl3 2.16, Cl2 2.16, P4 2.36"}, "bader_charges_e": {"Fe1": 1.11, "Cl2": -0.66, "Cl3": -0.66, "P4": 1.71}, "moments_muB": {"molecule": 4.0, "Fe1": 3.52, "Cl2": 0.2, "Cl3": 0.19}, "homo_lumo_gap_eV": {"r²SCAN+rVV10": 1.81}, "positions_Å": "Fe1 6.68 8.35 9.69; Cl2 6.45 6.23 10.06; Cl3 5.87 10.29 10.18; P4 8.51 8.56 8.21; C5 8.95 10.27 7.77; C6 10.07 7.85 8.83; C7 8.31 7.73 6.61; H8 9.18 10.83 8.67; H9 8.09 10.75 7.29; H10 9.80 10.30 7.09; H11 10.87 7.94 8.09; H12 10.37 8.37 9.75; H13 9.91 6.80 9.08; H14 8.10 6.67 6.78; H15 9.20 7.82 5.99; H16 7.46 8.16 6.07"}, {"state": "HCl", "formula": "HCl", "bonded_neighbours_Å": {"H1": "Cl2 1.28"}, "bader_charges_e": {"H1": 0.29, "Cl2": -0.29}}, {"state": "H₂", "formula": "H₂", "bonded_neighbours_Å": {"H1": "H2 0.74"}, "bader_charges_e": {"H1": 0.0, "H2": 0.0}}]}, "notes_on_the_results": {"doubts": ["In the surface with 2 Cl and 1 PMe₃ on its Fe atom a ligand lies over 0.3 Å nearer to a terrace atom than to the adatom. No form that DFT relaxed kept to that limit, so it was waived."]}, "run_times": ["r²SCAN+rVV10 relaxation in our DFT code, with the learned potential PET-OMat choosing the steps, 14 runs (75 to 91 atoms): 467 to 3,382 s each on 32 vCPUs (AMD EPYC, Intel Xeon, Intel Xeon 6975P-C).", "r²SCAN+rVV10 single point in our DFT code, with a search for lower electronic states, 14 runs (75 to 91 atoms): 394 to 1,288 s each on 32 vCPUs (AMD EPYC, Intel Xeon).", "rev-vdW-DF2 single point in our DFT code, with a search for lower electronic states, 4 runs (75 to 91 atoms): 211 to 463 s each on 32 vCPUs (AMD EPYC, Intel Xeon).", "RPBE single point in our DFT code, with a search for lower electronic states, 4 runs (75 to 91 atoms): 196 to 339 s each on 32 vCPUs (AMD EPYC, Intel Xeon).", "search for low forms with the learned potential PET-MAD and D3(BJ), 4 runs (75 to 91 atoms): 949 to 2,132 s each on 16 vCPUs (AMD EPYC, Intel Xeon).", "anneals by molecular dynamics, and relaxations with a learned potential, and not DFT, 3 runs (75 to 91 atoms): 36 to 93 s each on one shared H100.", "search for a molecule's low forms with the learned potential OrbMol-v2, 4 runs (2 to 16 atoms): 9 to 107 s each on 8 vCPUs (AMD EPYC).", "r²SCAN+rVV10 relaxation of a molecule in our DFT code, with the learned potential OrbMol-v2 choosing the steps, 5 runs (2 to 16 atoms): 10 to 193 s each on 16 vCPUs (AMD EPYC).", "r²SCAN+rVV10 single point of a molecule in our DFT code, with a search for lower electronic states, 3 runs (2 to 13 atoms): 37 to 38 s each on 8 vCPUs (AMD EPYC).", "rev-vdW-DF2 single point of a molecule in our DFT code, with a search for lower electronic states, 3 runs (2 to 13 atoms): 16 to 22 s each on 8 vCPUs (AMD EPYC).", "RPBE single point of a molecule in our DFT code, with a search for lower electronic states, 3 runs (2 to 13 atoms): 8 to 13 s each on 8 vCPUs (AMD EPYC).", "r²SCAN+rVV10 single point of a molecule in our DFT code, with a search for lower electronic states, 2 runs (16 atoms): 98 to 112 s each on 16 vCPUs (AMD EPYC).", "rev-vdW-DF2 single point of a molecule in our DFT code, with a search for lower electronic states (16 atoms): 51 s on 16 vCPUs (AMD EPYC).", "RPBE single point of a molecule in our DFT code, with a search for lower electronic states (16 atoms): 27 s on 16 vCPUs (AMD EPYC).", "r²SCAN+rVV10 single point of the bulk crystal in our DFT code, with a search for lower electronic states (1 atoms): 4 s on 16 vCPUs (AMD EPYC).", "rev-vdW-DF2 single point of the bulk crystal in our DFT code, with a search for lower electronic states (1 atoms): 6 s on 16 vCPUs (AMD EPYC).", "RPBE single point of the bulk crystal in our DFT code, with a search for lower electronic states (1 atoms): 4 s on 16 vCPUs (AMD EPYC)."]}